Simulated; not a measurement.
{"formula": "La4IrAg2", "space_group": "C2/m", "property": "plasma frequency and Fermi velocity", "method": {"name": "r²SCAN", "program": "The DFT code and BoltzTraP2 26.3.1", "known_error": "In our tests on 28 metals, its plasma frequencies missed the measured ones by 13% in the median and were mostly too high, most of all in the magnets Fe and FeSn, at 1.7 and 2.6 times the measured."}, "notes": ["BoltzTraP2 interpolated the bands from 2772 irreducible k-points. The sums over the Fermi surface are at 300 K, without spin–orbit coupling. The plasma frequency is Drude's, unscreened. All electrons are taken to have one mean free path λ, which isn't calculated. Correlations that make electrons heavier are left out.", "These are the figures of the magnetic order that is given, and can change much with that order."], "structure": {"cell": {"a": 15.305, "b": 4.442, "c": 6.566, "beta": 102.13}, "sites": [["La", "4i", 0.1513, 0, 0.8248], ["La", "4i", 0.4239, 0, 0.7269], ["Ir", "2a", 0, 0, 0], ["Ag", "4i", 0.2345, 0, 0.3604]], "relaxed_in": "r²SCAN", "starting_structure": "a calculated one from the Alexandria database"}, "values": {"plasma_frequency_eV": 2.21, "rms_fermi_velocity_1e5_m_per_s": 2.62, "resistivity_times_mean_free_path_1e-16_ohm_m2": 28.6, "lowest_plasma_frequency_eV": 1.96, "highest_plasma_frequency_eV": 2.34, "resistivity_times_mean_free_path_along_best_axis_1e-16_ohm_m2": 25.7, "resistivity_times_mean_free_path_along_worst_axis_1e-16_ohm_m2": 34.9}, "ground_state": {"method": "r²SCAN", "program": "dft", "energy_above_hull_meV_per_atom": 53, "magnetic_order": "antiferromagnetic"}, "notes_on_the_results": {"notes": ["The plasma frequency is 2.34 eV along b, 2.33 at 4° from the normal to the ab plane and 1.96 at 4° from a, with a root mean square of 2.21. On their own k-mesh, these sums have 0.85 states per eV and atom at the Fermi level.", "The resistivity times λ is 25.7 × 10⁻¹⁶ Ω m² at 2° from the normal to the ab plane, 26.8 along b and 34.9 at 2° from a, with a harmonic mean of 28.6.", "The remaining notes are on the crystal's structure and ground state.", "Each spin is spread over several atoms or lies between them. The spin density's absolute value adds up to 1.37 μB per formula unit, and the moments within atomic spheres, without their signs, to 0.13. The state that counts as parallel spins has a net moment of 0.42 μB per formula unit, though part of that state's own spin density is opposed, so that its absolute value adds up to 1.25. DFT often gives a metal weak moments that the real one lacks, so this one's may not be real.", "Another opposed order of its spins, which wasn't relaxed, may lie as low, and would have somewhat different moments and bands."]}, "run_times": {"this_property": ["r²SCAN single point with band energies (14 atoms, 216 k-points, bands at 52 k-points, spin-polarised): 6.9 min on 4 vCPUs (Intel Xeon).", "r²SCAN single point with band energies, 14 runs (14 atoms, 216 k-points, spin-polarised): from 1.7 min (bands at 360 k-points) to 16 min (bands at 508 k-points) on 16 vCPUs (Intel Xeon), summing to 70 min.", "BoltzTraP2, band interpolation and Boltzmann transport, 5 runs (14 atoms, 22 bands): from 5 s (140 irreducible k-points) to 64 s (2,772 irreducible k-points) on 4 vCPUs (AMD EPYC), summing to 93 s.", "Together these used 19 vCPU-hours."]}}